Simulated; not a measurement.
{"formula": "Ni5RuRh6", "space_group": "Cmmm", "property": "Bader charges", "method": {"name": "r²SCAN, with Bader's analysis of the density", "program": "our DFT code", "known_error": "In our tests on over 100 crystals, our DFT code's and VASP's mean charges of an element differed by 0.01 e in the median, and by about 0.3 e at most, in perchlorates, where our DFT code's match a calculation with all the electrons."}, "notes": ["A Bader charge is not an oxidation state: in a salt it's usually smaller, and in an alloy it also counts how the atoms share the space.", "Our own script averages the atoms' charges, and gives any maximum of the density on a bond between two like atoms of a non-metal or metalloid to those atoms.", "Electrons between the atoms, as in an electride, count as an atom's unless the density has a maximum there.", "The remaining notes are on the crystal's structure and ground state.", "r²SCAN can give a metal moments that are too large, or that the real one lacks, and can choose the wrong order."], "values": {"mean_charges_e": {"Ni": 0.19, "Ru": 0.19, "Rh": -0.19}, "mean_basin_volumes_Å3": {"Ni": 10.4, "Ru": 13.4, "Rh": 14.3}}, "structure": {"cell": {"a": 3.724, "b": 11.171, "c": 7.27}, "sites": [["Ni", "2a", 0, 0, 0], ["Ni", "4i", 0, 0.3352, 0], ["Ni", "4j", 0, 0.3328, 0.5], ["Ru", "2d", 0, 0, 0.5], ["Rh", "4l", 0, 0.5, 0.2485], ["Rh", "8n", 0, 0.168, 0.2486]], "relaxed_in": "r²SCAN", "starting_structure": "a calculated one from the Alexandria database"}, "ground_state": {"method": "r²SCAN", "program": "our DFT code", "energy_above_hull_meV_per_atom": 50, "magnetic_order": "ferromagnetic"}, "run_times": {"this_property": ["Our DFT code, r²SCAN single point with Bader charges (12 atoms, 800 k-points, spin-polarised): 75 s on 16 vCPUs (AMD EPYC)."]}}